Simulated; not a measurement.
{"formula": "Fr2YbF4", "space_group": "I4/mmm", "property": "electric field gradients and quadrupole couplings", "method": {"name": "r²SCAN", "program": "dft", "known_error": "In our tests on 74 crystals, none a known magnet or with a U, 83 quadrupole couplings lay typically 10% from the measured ones, but small ones can be far off, and in four salts with nearly degenerate d orbitals Fe's Mössbauer splittings were mostly 1.6 to 3 times too large."}, "notes": ["The gradients are for atoms at rest. Vzz is the tensor's principal value of largest size. A site's number counts its element's sites in the structure's order.", "Spin–orbit coupling is left out, which can move the gradients at and beside Yb. In our tests it moved some heavy elements' by next to nothing, and Bi's in Bi₂Se₃ by over half.", "We haven't compared a gradient at Fr with measurement, so the known error doesn't cover it.", "The gradients are those of the magnetic state, whose order, uneven filling of the orbitals or slight distortion can give a site a gradient or an asymmetry that the structure's symmetry forbids. Where it makes a site's atoms differ, the largest is given.", "The remaining notes are on the crystal's structure and ground state.", "Nearly all the compounds of Fr from which the hull is built are copies of like elements' compounds, so a missing competing phase is likelier than usual.", "r²SCAN binds trivalent Yb too weakly, by about 0.6 eV for each Yb atom beyond its usual error, and divalent YbCl₂ by 0.4, in our tests against measurement.", "r²SCAN can give a metal moments that are too large, or that the real one lacks, and can choose the wrong order."], "caution": "Some of these results are doubtful; see the notes after them.", "structure": {"cell": {"a": 4.587, "c": 15.45}, "sites": [["Fr", "4e", 0, 0, 0.3486], ["Yb", "2a", 0, 0, 0], ["F", "4c", 0, 0.5, 0], ["F", "4e", 0, 0, 0.147]], "relaxed_in": "r²SCAN", "starting_structure": "a guess, made by putting other elements into another crystal's structure, with its cell estimated from like compounds, by learned potentials and a fit to DFT's volumes"}, "values": {"sites": {"Fr": {"Vzz_1e21_V_per_m2": -2.45, "asymmetry": 0.0}, "Yb": {"Vzz_1e21_V_per_m2": null}, "F1": {"Vzz_1e21_V_per_m2": 1.87, "asymmetry": 0.11, "Vzz_axis": "at right angles to c (towards a neighbouring Yb)"}, "F2": {"Vzz_1e21_V_per_m2": 0.58, "asymmetry": 0.0, "Vzz_axis": "along c (towards a neighbouring Yb)"}}}, "ground_state": {"method": "r²SCAN", "program": "dft", "energy_above_hull_meV_per_atom": 0, "magnetic_order": "ferromagnetic", "kind_of_order_is_decided_in_this_method": false}, "notes_on_the_results": {"notes": ["In 10²¹ V/m², Vzz comes out as −0.22 (asymmetry 0.00) at Yb. That isn't given as a value, since the f shell may be partly filled, and this calculation can't be relied on for which of its orbitals are filled.", "At Fr, a coarser mesh of k-points may change the gradient by up to a quarter, or by 0.04 × 10²¹ V/m² where it is small.", "The remaining notes are on the crystal's structure and ground state.", "The magnetic order is undecided, since no order with opposed spins was tried.", "r²SCAN puts ytterbium's filled 4f states too high, which often closes a gap, and then makes its magnetic order unreliable. In that functional the crystal's electrons nearly fill whole bands, so the real one may well be a semiconductor.", "Spin–orbit coupling takes the ground state's density of states at the Fermi level from 0.55 to 0.38 per eV per atom. So large a change may come from a sharp peak, and is then unreliable.", "Its moment on Yb probably comes from its 4f states lying too high, since divalent Yb has none."]}, "run_times": {"this_property": ["r²SCAN single point with electric field gradients, 2 runs (7 atoms, spin-polarised): 46 s (1,125 k-points) and 2.6 min (2,700 k-points) on 16 vCPUs (Intel Xeon).", "r²SCAN single point (7 atoms, 576 k-points, spin-polarised): 4.7 min on 4 vCPUs (Intel Xeon).", "Together these used 73 vCPU-minutes."]}}